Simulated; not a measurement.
{"formula": "Ca2GaAl3", "space_group": "R-3m", "property": "Bader charges", "method": {"name": "r²SCAN, with Bader's analysis of the density", "program": "our DFT code", "known_error": "In our tests on over 100 crystals, our DFT code's and VASP's mean charges of an element differed by 0.01 e in the median, and by about 0.3 e at most, in perchlorates, where our DFT code's match a calculation with all the electrons."}, "notes": ["A Bader charge is not an oxidation state: in a salt it's usually smaller, and in an alloy it also counts how the atoms share the space.", "Our own script averages the atoms' charges, and gives any maximum of the density on a bond between two like atoms of a non-metal or metalloid to those atoms.", "Electrons between the atoms, as in an electride, count as an atom's unless the density has a maximum there."], "structure": {"cell": {"a": 5.585, "c": 13.894}, "sites": [["Ca", "6c", 0, 0, 0.3748], ["Ga", "3a", 0, 0, 0], ["Al", "9d", 0.5, 0, 0.5]], "relaxed_in": "r²SCAN", "starting_structure": "a calculated one from the Alexandria database"}, "values": {"mean_charges_e": {"Ca": 1.27, "Ga": -1.34, "Al": -0.4}, "mean_basin_volumes_Å3": {"Ca": 14.5, "Ga": 27.7, "Al": 22.8}}, "ground_state": {"method": "r²SCAN", "program": "our DFT code", "energy_above_hull_meV_per_atom": 22, "magnetic_order": "none"}, "run_times": {"this_property": ["Our DFT code, r²SCAN single point with Bader charges (6 atoms, 9×9×9 k-mesh): 12 s on 4 vCPUs (AMD EPYC)."]}}